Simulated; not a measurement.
{"formula": "CaTiV(PO4)3", "space_group": "Cc", "property": "relaxed structure and formation energy", "method": {"name": "r²SCAN+U (U = 1.4 eV on Ti and 1 eV on V)", "program": "dft", "known_error": "On oxides and halides with a U in our tests, it missed measured formation enthalpies by 0.03 eV per atom and volumes by 1% on average. Its competing phases and elements may have used any of our builds. Put on one zero, their energies agreed within 0.13 meV per atom in nine of ten, but about one magnetic run in fifty ended in another state."}, "notes": ["A learned potential took the relaxation's first steps, and DFT finished it. No distortion of lower symmetry was looked for, except any that an order of spins or orbitals brings, so the crystal may be unstable against one.", "The hull is built from a list of measured and predicted phases of these elements, in the same method. Most of those were relaxed by a learned potential and then loosely by DFT, which in a few left the potential's cell as it was.", "The energies of the metals with a U, and of O₂, F₂ and Cl₂, each have a shift that is fitted to measured formation enthalpies.", "A label such as P1 counts that element's sites, in the structure's order.", "The crystal's structure is within 0.1 Å of space group R3c.", "The formation energy is relative to fcc Ca, Ti's fitted energy, V's fitted energy, black P (measured enthalpies usually start from red P or else from white P, which lies higher) and O₂'s fitted energy.", "Our list of phases has no other structure of this formula, so none was compared.", "The relaxed crystal is itself among the listed phases, one from the Materials Project.", "In our tests on oxides, the gap in r²SCAN with a U missed measured ones by 0.5 eV on average, and was about as often too wide as too narrow.", "r²SCAN+U can choose the wrong magnetic order, or give one to a crystal that really has none.", "With a U, an order of the d orbitals can distort a crystal far more than it really does."], "caution": "Some of these results are doubtful; see the notes after them.", "structure": {"cell": {"a": 14.826, "b": 8.589, "c": 8.78, "beta": 124.33}, "sites": [["Ca", "4a", 0, 0.2497, 0], ["Ti", "4a", 0.1497, 0.2501, 0.4466], ["V", "4a", 0.3581, 0.2494, 0.071], ["P", "4a", 0.1091, 0.1032, 0.7571], ["P", "4a", 0.2524, 0.4599, 0.2569], ["P", "4a", 0.3997, 0.1068, 0.7604], ["O", "4a", 0.0138, 0.1747, 0.755], ["O", "4a", 0.1008, 0.0763, 0.256], ["O", "4a", 0.1031, 0.1449, 0.5799], ["O", "4a", 0.166, 0.3583, 0.2564], ["O", "4a", 0.1869, 0.4379, 0.581], ["O", "4a", 0.2135, 0.159, 0.9293], ["O", "4a", 0.2923, 0.1668, 0.5848], ["O", "4a", 0.3185, 0.4448, 0.9296], ["O", "4a", 0.3316, 0.3513, 0.2485], ["O", "4a", 0.4077, 0.1463, 0.9353], ["O", "4a", 0.4102, 0.0695, 0.2564], ["O", "4a", 0.4921, 0.1859, 0.7567]], "relaxed_in": "r²SCAN+U (U = 1.4 eV on Ti and 1 eV on V)", "before_relaxation": {"source": "a calculated one from the Materials Project", "space_group": "R3c", "cell": {"a": 8.664, "c": 21.977}, "sites": [["Ca", "6a", 0, 0, 0], ["Ti", "6a", 0, 0, 0.1491], ["V", "6a", 0, 0, 0.3561], ["P", "18b", 0.0013, 0.291, 0.2523], ["O", "18b", 0.0136, 0.1936, 0.1941], ["O", "18b", 0.0198, 0.189, 0.917], ["O", "18b", 0.1451, 0.4664, 0.9766], ["O", "18b", 0.1723, 0.4784, 0.2517]]}}, "values": {"formation_energy_eV_per_atom": -2.861, "energy_above_hull_meV_per_atom": 0, "band_gap_eV": 1.35, "gap_is_direct": false, "least_direct_gap_eV": 1.37, "density_g_per_cm3": 3.05, "volume_Å3_per_atom": 12.82, "magnetic_order": "ferromagnetic", "kind_of_order_is_decided_in_this_method": false, "net_moment_μB_per_formula_unit": 2.0, "dimensions_of_bonding": 3, "is_polar": true, "nearest_neighbours_Å": {"P–O": 1.5, "Ti–O": 1.89, "V–O": 1.93, "Ca–O": 2.35}, "neighbours": {"Ca": "6 O at 2.35 to 2.40 Å", "Ti": "6 O (3 at 1.89, 2 at 2.04 and 1 at 2.05 Å) [TiO₆ octahedron, angles 79 to 96°]", "V": "6 O at 1.93 to 2.05 Å [VO₆ octahedron, angles 82 to 96°]", "P1, P2 and P3": "4 O at 1.50 to 1.55 Å", "O1, O9 and O11": "1 P at 1.52 to 1.53 Å, 1 V at 2.01 to 2.05 Å (P–O–V 140 to 142°) and 1 Ca at 2.35 to 2.38 Å", "O2, O4 and O12": "1 P at 1.55 Å, 1 Ti at 2.04 to 2.05 Å (P–O–Ti 136 to 137°) and 1 Ca at 2.39 to 2.40 Å", "O3, O5 and O7": "1 P at 1.55 Å and 1 Ti at 1.89 Å (P–O–Ti 154 to 156°)", "O6, O8 and O10": "1 P at 1.50 to 1.51 Å and 1 V at 1.93 to 1.97 Å (P–O–V 153 to 156°)"}, "shortest_distances_of_other_pairs_Å": {"Ca–V": 3.11, "Ca–Ti": 3.24}, "lowest_mixture_of_other_formulas": [{"formula": "CaTi4(PO4)6", "space_group": "R-3", "share_of_atoms": 0.486, "formation_energy_eV_per_atom": -2.91, "structure_is_from": "the Materials Project"}, {"formula": "Ca2V(PO4)(P2O7)", "space_group": "P2_1/c", "share_of_atoms": 0.236, "formation_energy_eV_per_atom": -2.915, "structure_is_from": "the Materials Project"}, {"formula": "CaV2O(PO4)2", "space_group": "Pnma", "share_of_atoms": 0.194, "formation_energy_eV_per_atom": -2.79, "structure_is_from": "the Materials Project"}, {"formula": "VPO4", "space_group": "Cmcm", "share_of_atoms": 0.083, "formation_energy_eV_per_atom": -2.574, "structure_is_from": "the Materials Project"}], "energy_above_that_mixture_meV_per_atom": -1}, "notes_on_the_results": {"notes": ["The lowest orders that were compared lie within 1 meV per magnetic atom of each other, so in this method the crystal would order only below about 10 K, if at all, unless other pairs of spins couple more strongly.", "The crystal's relaxation began in space group R3c with 36 atoms in the primitive cell, and didn't keep that symmetry.", "Through its 6 O, Ca shares faces with 1 Ti and 1 V, and corners with 6 P. Through its 6 O, Ti shares a face with 1 Ca, and corners with 6 P. Through its 6 O, V shares a face with 1 Ca, and corners with 6 P. Through its 4 O, each P shares corners with 2 Ca, 2 Ti and 2 V.", "The magnetic order is undecided, since the lowest states are too close to rank with confidence.", "The gap depends on the order: in r²SCAN+U and on the same k-points, another state, with opposed spins and no net moment, has a gap that is 0.05 eV wider.", "Occupations of the d shells' natural orbitals, out of 1 for each spin, with U = 1.4 eV on Ti and 1 eV on V: Ti, majority 0.27 × 2, 0.18, 0.17, 0.15 and minority 0.27 × 2, 0.17 × 2, 0.14; V, majority 0.98 × 2, 0.23, 0.21, 0.14 and minority 0.20, 0.19, 0.10, 0.07, 0.06.", "The electrons with a U may settle in several states, and this is the lowest that a search found in this cell. The orbitals with a U have less symmetry than the starting structure, and the atoms were free to follow.", "The band gap is indirect, from a point near k = (0, 0.68, 0) to Γ. Both edges of the gap belong to the majority spin. The least direct gap within one spin lies at the zone-boundary point k = (1, 0, 0). Here k is in the reciprocal axes of the conventional cell."]}, "run_times": {"relaxation_and_ground_state": ["The learned potential PET-OMat, first guess at the structure, which DFT may not use (36 atoms): 13 s on 4 vCPUs (AMD EPYC).", "r²SCAN+U single point (36 atoms, 3×3×3 k-mesh, spin-polarised): 2.0 min on 4 vCPUs (Intel Xeon 6975P-C).", "r²SCAN+U search for the lowest filling of the orbitals, 3 runs (36 atoms, spin-polarised, light settings): from 34 s to 6.2 min (both of those: 9 k-points) on 4 vCPUs, summing to 10 min.", "r²SCAN+U single point, 9 runs (36 atoms): from 21 s (16 k-points, spin-polarised, light settings) to 2.3 min (3×3×3 k-mesh, spin-polarised) on 4 vCPUs, summing to 11 min.", "r²SCAN+U single point, 10 runs (spin-polarised): from 18 s (36 atoms, 24 k-points, light settings) to 3.6 min (72 atoms, 64 k-points) on 16 vCPUs (AMD EPYC), summing to 11 min.", "r²SCAN+U single point, 3 runs (72 atoms, spin-polarised): from 5 s (18 k-points, light settings) to 7 s (64 k-points) on one H100 GPU, summing to 18 s.", "r²SCAN+U relaxation, 3 runs (36 atoms, spin-polarised): from 6 s (96 k-points, 2 steps) to 7 s (128 k-points, 2 steps) on one H100 GPU, summing to 19 s.", "r²SCAN+U relaxation (36 atoms, 24 k-points, spin-polarised, 5 steps): 2.0 min on 4 vCPUs (AMD EPYC 9R45).", "r²SCAN+U relaxation (36 atoms, 3×3×3 k-mesh, spin-polarised, 8 steps): 74 s on 16 vCPUs (AMD EPYC).", "r²SCAN+U single point with band energies, 2 runs (36 atoms, 128 k-points, spin-polarised): 1.7 min (bands at 29 k-points) and 1.8 min (bands at 74 k-points) on 16 vCPUs (AMD EPYC).", "Together these used 5.8 vCPU-hours and 38 s of an H100."]}}